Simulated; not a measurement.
{"step": "Co(EtCp)* + H* → Co* + EtCpH*", "abbreviations": {"EtCpH": "1-ethylcyclopentadiene, C7H10", "EtCp": "ethylcyclopentadienyl, C7H9"}, "face": "CoAl(110)", "about": "Part of a network of reactions for the thermal atomic layer deposition of CoAl on itself. The slab was cut from the crystal at rev-vdW-DF2's lattice (a = 2.839 Å), and is 6.2 Å thick, with its lowest 50% of atoms held and Al and Co outermost. It's the face that NiAl and RhAl have lowest in rev-vdW-DF2, and its surface energy is 5% above that of CoAl's own lowest, (210), at the middle of the film's range of chemical potentials. In rev-vdW-DF2's tests of this slab with Cl, CO and an adatom, a finer k-mesh than the energies' moved an energy of adsorption by up to 0.02 eV (0.8%), a wider cell (where the site was the same) by 0.006 eV (0.3%), and more held layers by 0.04 eV (1.9%), where the percentages are of those energies' mean size. The clean slab has no moment in rev-vdW-DF2, but r²SCAN+rVV10 has a magnetic state that is 41 meV an atom lower, which isn't used.", "method": "Plane-wave PAW DFT in our DFT code. rev-vdW-DF2 made the structures and vibrations, from starts that learned potentials proposed, and r²SCAN+rVV10, optB88-vdW and RPBE are single points on those structures. optB88-vdW is close kin to rev-vdW-DF2, so their agreement shows little, and RPBE has no dispersion, so it binds large fragments too weakly. A star marks what is adsorbed. Each fragment is alone in its cell on a clean face, where a film that grows is crowded and rough. Energies are electronic, with no zero-point energy unless they say so. The slab is Al32Co32, with its lowest 32 atoms held, in a cell of 0.91 nm² by 25 Å, with a dipole correction. Its k-mesh is 2×2 shifted for structures and 3×3 shifted for energies, which are extrapolated from a Gaussian smearing of 0.2 eV. Each energy had a search for lower electronic states. rev-vdW-DF2's also tested for a magnet, and the other methods have spin only where it found one. Wavenumbers are with the slab held still, so by the reduced mass the stretch of a bond to one of its atoms is too low, by up to about half where that atom is much the lighter. Reactants and products are each at their lowest found, and apart, from runs that aren't among those timed here. Atoms count as bonded within 1.22 times the sum of their covalent radii plus 0.1 Å, and hollows of different stacking aren't told apart.", "search": "The learned potential PET-MAD began 64 scans, and refined the lowest. Another learned potential climbed from 32 copies of the lowest tops. DFT tried 2 of the lowest paths, and a lower one may exist. Moves between sites and conformers are taken to be faster than the step. One calculator jumped between all these structures, which is the likely cause of any warning on its trajectory's energy.", "known_errors": ["Against 15 barriers of small molecules on Ru, Rh, Ir and NiAl, derived from measurements (three are those of functionals that match molecular beams, one of them RPBE), the mean absolute error was 0.41 eV (46% of the mean size) in rev-vdW-DF2, 0.50 (55%) in r²SCAN+rVV10, 0.35 (39%) in optB88-vdW and 0.16 (18%) in RPBE. On average rev-vdW-DF2 put the 7 from the gas 0.56 eV (77%) too low, the 5 splittings on the surface 0.29 eV (31%) too low and the 3 recombinations 0.28 eV (22%) too high. In rev-vdW-DF2, 29 differences between them of over 0.2 eV (0.87 on average) were 58% off, and 86% had the right sign. So rev-vdW-DF2 missed our pass mark (0.2 eV and 25%, with differences under 50% off and 85% right in sign). RPBE met it. Trends between faces are barely tested. No measured case had a halogen, a precursor or a large ligand, or was on Mo or a silicide.", "In all 26 whole reactions that were checked against tabulated enthalpies (of metal halides, carbonyls and RuO₄), all four methods put the way from the gaseous precursor to the film too far uphill, by a mean 1.6 to 1.9 eV a molecule (47% to 57% of the mean size). Their spread doesn't show this error, and how it's shared among the steps is unknown.", "A random 162 steps were searched again on PET-MAD alone, about three times as hard and from another seed. In rev-vdW-DF2 its top was over 0.1 eV lower (about 14% of a typical barrier) in 24, and that much higher in 11. Only 10 of the lower ones were converged saddles that lead to the products, and those were at most 0.5 eV lower.", "As a test of the program alone, VASP made r²SCAN+rVV10 single points on the same structures for 1099 steps of smaller fragments without spin. Its barriers differed from our DFT code's by a mean 0.004 eV (0.6% of their mean size), and by at most 0.03."], "outcome": "The top is a saddle that was converged on DFT's forces, with a negative curvature along its mode. DFT relaxations from its two sides gave the structures before and after it. Those could stop at 0.05 eV/Å, so either may be a shelf and no true minimum. It's the highest point of a path of several stages, not all of which DFT followed.", "top_above_the_reactants_eV": {"rev-vdW-DF2": 2.01, "optB88-vdW": 2.06, "RPBE": 2.39}, "reaction_energy_eV": {"rev-vdW-DF2": 0.95, "optB88-vdW": 1.06, "RPBE": 1.38, "signs": "agree"}, "rates": {"about": "By transition-state theory, at kT/h over the highest in free energy of the top and the two sides, with no tunnelling, diffusion or count of equivalent paths. Where two fragments meet, a constant is per site, and is to be multiplied by both coverages. The adsorbate's atoms vibrate harmonically on a rigid slab, with imaginary modes and those under 50 cm⁻¹ raised to that, which understates the entropy of what is loosely bound.", "°C": [200, 300, 400], "forward": {"rev-vdW-DF2_zero_point_change_to_the_top_eV": 0.06, "rev-vdW-DF2_prefactor_over_the_top_at_300_°C_per_s": "2.2e+11", "log10_rate_constant_per_s": {"rev-vdW-DF2": [-10.6, -6.8, -4.2], "r²SCAN+rVV10": [-12.4, -8.3, -5.4], "optB88-vdW": [-11.2, -7.3, -4.6], "RPBE": [-14.7, -10.2, -7.0], "range": [4.1, 3.4, 2.8], "range_without_RPBE": [1.8, 1.5, 1.2]}}, "backward": {"rev-vdW-DF2_zero_point_change_to_the_top_eV": -0.02, "rev-vdW-DF2_prefactor_over_the_top_at_300_°C_per_s": "4.2e+12", "log10_rate_constant_per_s": {"rev-vdW-DF2": [1.6, 3.5, 4.9], "r²SCAN+rVV10": [1.2, 3.2, 4.6], "optB88-vdW": [2.2, 4.0, 5.3], "RPBE": [2.1, 4.0, 5.3], "range": [1.0, 0.8, 0.7], "range_without_RPBE": [1.0, 0.8, 0.7]}}}, "in_rev-vdW-DF2": {"apart": {"Co(EtCp)*": "Co to 2 Al and 2 Co", "H*": "H to 2 Co", "Co*": "Co to 2 Al and 2 Co", "EtCpH*": "C to 1 Co (×2); C to 1 Al and 1 Co (×2)"}, "along_the_path": {"before": {"eV_against_the_top_on_the_structures_mesh": -0.36, "parting_Co1–C10_Å": 1.95, "forming_C16–H18_Å": 1.11, "bonded": "Co to 2 Al and 2 Co; C to 1 Co (×3); C to 1 Al and 1 Co"}, "top": {"eV_against_the_top_on_the_structures_mesh": 0.0, "parting_Co1–C10_Å": 2.6, "forming_C16–H18_Å": 1.11, "bonded": "Co to 2 Al and 1 Co; C to 1 Co (×2); C to 1 Al and 1 Co (×2)"}, "after": {"eV_against_the_top_on_the_structures_mesh": -0.87, "parting_Co1–C10_Å": 3.85, "forming_C16–H18_Å": 1.11, "bonded": "Co to 2 Al and 2 Co; C to 1 Co (×2); C to 1 Al and 1 Co (×2)"}}, "at_the_top": {"bonds_to_the_slab_Å": {"Co1–Co(s)": [2.15], "Co1–Al(s)": [2.33, 2.69], "C9–Co(s)": [2.1], "C10–Co(s)": [2.07], "C10–Al(s)": [2.44], "C12–Co(s)": [2.06], "C12–Al(s)": [2.46], "C14–Co(s)": [2.07]}, "own_bonds_Å": {"C2–C6": 1.53, "C6–C9": 1.53, "C9–C10": 1.46, "C10–C12": 1.51, "C12–C14": 1.44, "C9–C16": 1.53, "C14–C16": 1.53}, "bader_charge_e": -1.22, "bader_charges_e": {"Co1": -0.32, "C2": 0.01, "C6": 0.05, "C9": -0.14, "C10": -0.29, "C12": -0.26, "C14": -0.18, "C16": -0.02}, "work_function_eV": {"clean": 5.0, "with_it": 3.87}, "d_band_centre_of_the_bonded_atoms_when_clean_eV": -0.72, "moment_of_the_cell_μB": 2.45, "largest_move_of_a_slab_atom_Å": 0.27, "wavenumbers_cm-1": "89i 73 102 119 128 135 161 218 220 243 271 345 355 415 468 553 596 702 753 779 839 871 901 917 945 967 980 1038 1044 1061 1084 1108 1158 1194 1242 1249 1261 1310 1318 1371 1414 1432 1438 1447 2571 2837 2849 2852 2906 2932 2975 3004 3017 3037", "structure_Å": "Co1 0.00 0.00 1.59; C2 4.85 -2.29 3.33; H3 5.37 -1.57 3.97; H4 5.48 -2.45 2.44; H5 4.79 -3.25 3.86; C6 3.46 -1.77 2.97; H7 3.53 -0.77 2.51; H8 2.89 -1.63 3.92; C9 2.61 -2.67 2.08; C10 1.22 -2.28 1.86; H11 0.88 -1.43 2.52; C12 0.35 -3.52 1.83; H13 -0.65 -3.48 2.27; C14 1.22 -4.66 1.98; H15 0.82 -5.57 2.45; C16 2.56 -4.15 2.49; H17 2.54 -4.20 3.61; H18 3.45 -4.75 2.21; Al(s) 1.57 0.16 -0.13; Al(s) -0.26 -2.09 -0.08; Co(s) -1.08 0.21 -0.25; Co(s) 2.26 -2.22 0.06; Co(s) 0.66 -4.44 0.00"}}, "doubts": ["Some of these results are doubtful; see the notes after them."], "notes_on_the_results": {"doubts": ["Co(EtCp)* has a moment, but r²SCAN+rVV10 would make the whole slab a magnet. So that method ran without spin, and its energy includes rev-vdW-DF2's change with spin, of -0.03 eV.", "Co* has a moment, but r²SCAN+rVV10 would make the whole slab a magnet. So that method ran without spin, and its energy includes rev-vdW-DF2's change with spin, of -0.68 eV.", "Co* has a moment in RPBE that differs from rev-vdW-DF2's by over 2 μB, so that energy may include the slab's own magnetism.", "Co* had the program's warning on its electronic state: unconfirmed state.", "The top has a moment, but r²SCAN+rVV10 would make the whole slab a magnet. So that method ran without spin, and its energy includes rev-vdW-DF2's change with spin, of -0.49 eV."]}, "run_times": ["a search for a fragment's poses with the learned potential PET-MAD (81 atoms): 601 s on 16 vCPUs (Intel Xeon).", "a search for a step's saddles with the learned potential PET-MAD (82 atoms): 2,926 s on 16 vCPUs (AMD EPYC).", "rev-vdW-DF2 search for a saddle and its ends in our DFT code, with the learned potential PET-MAD choosing the steps (82 atoms): 968 s on 16 vCPUs (AMD EPYC).", "rev-vdW-DF2 relaxation of a slab in our DFT code (64 atoms): 17 s on 16 vCPUs (AMD EPYC).", "rev-vdW-DF2 single point on a slab in our DFT code, with a search for lower electronic states, 4 runs (64 to 82 atoms): 11 to 495 s each on 16 vCPUs (AMD EPYC, Intel Xeon).", "r²SCAN+rVV10 single point on a slab in our DFT code, with a search for lower electronic states, 2 runs (64 to 82 atoms): 66 to 97 s each on 16 vCPUs (AMD EPYC).", "optB88-vdW single point on a slab in our DFT code, with a search for lower electronic states, 2 runs (64 to 82 atoms): 23 to 1,121 s each on 16 vCPUs (AMD EPYC, Intel Xeon).", "RPBE single point on a slab in our DFT code, with a search for lower electronic states, 2 runs (64 to 82 atoms): 18 to 600 s each on 16 vCPUs (AMD EPYC, Intel Xeon).", "searches for saddles and their ends with a learned potential, and not DFT (82 atoms): 8 s on one shared H100.", "rev-vdW-DF2 force constants of an adsorbate by finite differences in our DFT code, 3 runs (82 atoms): 557 to 1,783 s each on 16 vCPUs (AMD EPYC, Intel Xeon)."]}